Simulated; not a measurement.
{"formula": "TiCl3", "space_group": "C2/m", "property": "a calculation that gave no result", "of": {"calculation": "magnetocrystalline anisotropy", "settings": {"functional": "r2SCAN", "self-consistent": false}}, "method": {"name": "magnetocrystalline anisotropy, for the crystal as relaxed in r²SCAN+U+rVV10 (U = 1.4 eV on Ti)", "program": "dft"}, "notes": ["The remaining notes are on the crystal's structure and ground state.", "A measured crystal that otherwise matches it is reported with a distortion to a lower symmetry, which the calculated one lacks.", "In our tests on five chlorides and bromides, the gap in r²SCAN with a U was up to 1.5 eV too narrow.", "r²SCAN+U+rVV10 can choose the wrong magnetic order, or give one to a crystal that really has none.", "A U can give moments to a compound with one d electron that really has none, as it does the metal SrVO₃, and VO₂, whose ions really pair."], "caution": "The crystal's structure or ground state is in some doubt; see the notes after the results.", "structure": {"cell": {"a": 6.115, "b": 10.841, "c": 6.133, "beta": 107.6}, "sites": [["Ti", "4g", 0, 0.1607, 0], ["Cl", "4i", 0.2228, 0, 0.2433], ["Cl", "8j", 0.2461, 0.1764, 0.7653]], "relaxed_in": "r²SCAN+U+rVV10 (U = 1.4 eV on Ti)", "starting_structure": "a measured one from the Crystallography Open Database"}, "ground_state": {"method": "r²SCAN+U+rVV10", "program": "dft", "energy_above_hull_meV_per_atom": 0, "magnetic_order": "antiferromagnetic", "kind_of_order_is_decided_in_this_method": false}, "notes_on_the_results": {"notes": ["The anisotropy is not settled, since second variation couldn't be solved, and self-consistent runs alone aren't made for an order of so low a symmetry. The finest k-mesh has 15 points, with a smearing of 0.05 eV.", "The remaining notes are on the crystal's structure and ground state.", "The crystal's relaxation began in space group C2/m with 24 atoms in the primitive cell, and ended within 0.03 Å of a smaller cell in that group.", "The magnetic order is undecided, since the lowest states are too close to rank with confidence."]}, "run_times": {"this_calculation": ["r²SCAN single point with force-theorem magnetic anisotropy, stopped by an error (48 atoms, 12 k-points, spin-polarised): 4.7 min on 16 vCPUs (Intel Xeon).", "r²SCAN single point, 2 runs (48 atoms, spin-polarised): 1.9 min (12 k-points) and 1.9 min (15 k-points) on 16 vCPUs (Intel Xeon).", "pymatgen, Ewald sums of magnetic dipoles: 1 s on 4 vCPUs (AMD EPYC).", "Together these used 2.3 vCPU-hours."]}}